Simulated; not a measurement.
{"formula": "Yb4Rh7Ge6", "space_group": "Im-3m", "property": "orbital make-up of the electronic states", "method": {"name": "r²SCAN, with Löwdin's projections of the states", "program": "our DFT code", "known_error": "In our tests on 61 crystals, our DFT code and VASP agreed within 0.05 eV on a centre and 1 point on a share nine times in ten, but another choice of orbitals often changes a share by 10 to 60% of itself, and typically moves a centre by 0.1 eV, or by 0.3 for an early metal's d and 0.7 for a metal's p."}, "notes": ["Our DFT code projects the states on free atoms' orbitals, made orthogonal by Löwdin's method, and our own script averages over energy, so counts and shares are approximate.", "The values leave out spin–orbit coupling.", "The remaining notes are on the crystal's structure and ground state.", "r²SCAN binds trivalent Yb too weakly, by about 0.6 eV for each Yb atom beyond its usual error, and divalent YbCl₂ by 0.4, in our tests against measurement. It also puts Yb's filled 4f levels too high, which narrows the gap of a compound of divalent Yb or closes it.", "r²SCAN can give a metal moments that are too large, or that the real one lacks, and can choose the wrong order."], "caution": "The crystal's structure or ground state is in some doubt; see the notes after the results.", "structure": {"cell": {"a": 8.325}, "sites": [["Yb", "8c", 0.25, 0.25, 0.25], ["Rh", "2a", 0, 0, 0], ["Rh", "12d", 0.25, 0, 0.5], ["Ge", "12e", 0.3232, 0, 0]], "relaxed_in": "r²SCAN", "starting_structure": "a measured one from the Crystallography Open Database"}, "values": {"filled_shells": null, "shares_at_the_fermi_level_percent": null}, "ground_state": {"method": "r²SCAN", "program": "our DFT code", "energy_above_hull_meV_per_atom": 12, "magnetic_order": "ferrimagnetic"}, "notes_on_the_results": {"notes": ["A run for this analysis departs from the ground state's: a moment differs by 0.85 μB. So one of the two isn't converged, or they are in different states. For that reason its figures, which follow, don't count as the crystal's values. Filled states per atom, of the shells that this analysis covers, with their centre, and in brackets their mean energies around the 10% and the 90% mark: Yb 5d, 2.0 electrons at −3.87 eV (−9.40 to −0.87); Yb 4f, 13.5 electrons at −0.71 eV (−1.37 to −0.27); Rh 4d, 8.3 electrons at −2.62 eV (−4.53 to −1.04); Ge 4s, 1.2 electrons at −9.05 eV (−10.49 to −4.87); Ge 4p, 2.7 electrons at −3.24 eV (−5.42 to −0.79). Energies are from the Fermi level, and states are counted down to −12 eV, or −17 for Yb 5d, Ge 4s and Ge 4p. A shell may have gaps between its marks, and a little weight in a distant band can pull either one far out. The d shell of Yb is wide enough to take in part of its neighbours' states, so its count can be too high.", "A run for this analysis departs from the ground state's: a moment differs by 0.85 μB. So one of the two isn't converged, or they are in different states. For that reason its figures, which follow, don't count as the crystal's values. States at the Fermi level, per eV and per atom of each element: Yb 5d 0.214, Yb 4f 3.689, Rh 4d 0.376, Ge 4s 0.010 and Ge 4p 0.252. So the states there are 4% Yb 5d, 73% Yb 4f, 13% Rh 4d, 7% Ge 4p and 2% in other orbitals. The d shell of Yb is wide enough to take in part of its neighbours' states, so its share can be too high. All the states, of both spins, per eV and atom: 1.195 at the Fermi level. Below it they average 1.356 over 0.3 eV and 2.628 over 1.5 eV, and above it 0.797 and 0.417. Within 1.5 eV of the Fermi level, and averaged over about 0.1 eV, that density is highest (4.35) at −0.70 eV, and stays above half of that from −1.23 to −0.23 eV. It is lowest (0.25) at +1.15 eV.", "The remaining notes are on the crystal's structure and ground state.", "Spin–orbit coupling takes the ground state's density of states at the Fermi level from 1.19 to 1.48 per eV per atom. So large a change may come from a sharp peak, and is then unreliable.", "Spin–orbit coupling takes the ground state's largest spin moment from 0.44 to 0.30 μB."]}, "run_times": {"this_property": ["Our DFT code, r²SCAN single point with density of states (17 atoms, 6×6×6 k-mesh, 11×11×11 k-mesh for the density of states, spin-polarised): 12 min on 16 vCPUs (AMD EPYC).", "Our DFT code, r²SCAN single point with density of states (17 atoms, 9×9×9 k-mesh, 11×11×11 k-mesh for the density of states, spin-polarised): 17 min on 32 vCPUs (AMD EPYC).", "Our DFT code, r²SCAN single point with density of states, with its SCF unconverged (17 atoms, 9×9×9 k-mesh, 11×11×11 k-mesh for the density of states, spin-polarised): 7.2 min on 16 vCPUs (AMD EPYC).", "Together these used 14 vCPU-hours."]}}